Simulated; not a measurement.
{"formula": "BaVAsO6", "space_group": "P312", "property": "piezoelectric response", "method": {"name": "r²SCAN, from the Berry phases and stresses of strained cells, the Born charges and the vibrations at Γ, at 0 K", "program": "dft", "known_error": "In our tests of r²SCAN on three crystals like wurtzite, d₃₃ was 2 to 20% from the measured one, and a soft crystal's coefficients, or those whose electrons' and atoms' parts largely cancel, can be much further off."}, "notes": ["The remaining notes are on the crystal's structure and ground state.", "The gap in r²SCAN is typically 20 to 30% too narrow, by our tests."], "caution": "The crystal's structure or ground state is in some doubt; see the notes after the results.", "structure": {"cell": {"a": 4.983, "c": 5.75}, "sites": [["Ba", "1a", 0, 0, 0], ["V", "1d", "1/3", "2/3", 0.5], ["As", "1f", "2/3", "1/3", 0.5], ["O", "6l", 0.3991, 0.0058, 0.6829]], "relaxed_in": "r²SCAN", "starting_structure": "a calculated one from the Alexandria database"}, "values": {"largest_longitudinal_e_C_per_m2": null, "largest_longitudinal_d_pC_per_N": null, "largest_shear_d_pC_per_N": null, "size_of_hydrostatic_d_pC_per_N": null, "largest_longitudinal_g_mV_m_per_N": null, "largest_thickness_coupling_k2_percent": null, "largest_shear_thickness_coupling_k2_percent": null, "largest_clamped_film_e31f_C_per_m2": null, "largest_harvesting_figure_GPa": null, "e_C_per_m2": null, "d_pC_per_N": null}, "ground_state": {"method": "r²SCAN", "program": "dft", "energy_above_hull_meV_per_atom": 83, "magnetic_order": "none"}, "notes_on_the_results": {"notes": ["No reliable coefficients were found. A vibration at Γ is imaginary, at 77i cm⁻¹, so in r²SCAN the crystal would distort, unless zero-point motion or heat holds it. The response to a strain is given only at a minimum. That vibration's kinetic energy is 47% As and 36% V. Moving the atoms along the vibration at 77i cm⁻¹ would lower the space group to P3.", "The remaining notes are on the crystal's structure and ground state.", "The crystal lies 83 meV per atom above another structure of this formula, one from the Materials Project in space group P2_1/c."]}, "run_times": {"this_property": ["r²SCAN DFPT Γ-point phonons, permittivity and Born charges with their ground state (9 atoms, 150 k-points, further k-points of its own for the field's response): 20 s on 16 vCPUs (Intel Xeon)."]}}